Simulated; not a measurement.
{"formula": "Ti6V2Mo", "space_group": "P-1", "property": "magnetic ground state among collinear orders", "method": {"name": "r²SCAN", "program": "dft", "known_error": "On metals of V to Ni other than oxides and halides in our tests, it told rightly whether a magnet has a net moment or is an antiferromagnet in 82 of 96, made strong magnets' net moments 14% too large on average, and gave moments to 13 of 22 that have no magnetic order. Its competing phases and elements may have used any of our builds. Put on one zero, their energies agreed within 0.13 meV per atom in nine of ten, but about one magnetic run in fifty ended in another state."}, "notes": ["The moments are spins alone, and a site's is that within a sphere whose radius is about 0.4 of its atom's shortest bond.", "A label such as Ti1 counts that element's sites, in the structure's order.", "Plain r²SCAN's moments in the antiferromagnetic metals that we tested were about right where the measured ones are large, but 1 to 2 μB too high where those are about 2 μB or less. Plain r²SCAN also gives moments, small or large, to many metals that have no magnetic order."], "caution": "Some of these results are doubtful; see the notes after them.", "structure": {"cell": {"a": 2.862, "b": 6.852, "c": 7.686, "alpha": 99.53, "beta": 90.56, "gamma": 98.47}, "sites": [["Ti", "2i", 0.1559, 0.6834, 0.1084], ["Ti", "2i", 0.2909, 0.0038, 0.6656], ["Ti", "2i", 0.4336, 0.3421, 0.2352], ["V", "2i", 0.101, 0.3384, 0.5564], ["Mo", "1a", 0, 0, 0]], "relaxed_in": "r²SCAN", "starting_structure": "a calculated one from the Alexandria database"}, "values": {"magnetic_order": "antiferromagnetic", "kind_of_order_is_decided_in_this_method": true, "net_moment_μB_per_formula_unit": 0.0, "site_moments_μB": {"Ti1": [0.17, -0.17], "Ti2": [0.37, -0.37], "Ti3": [0.51, -0.51], "V": [1.61, -1.61]}, "list_of_orders": [{"order": "spins opposed in all of the V–V pairs at 2.65 Å, all at 2.85 Å, none at 4.53 Å and none at 6.83 Å", "energy_meV_per_magnetic_atom": -46}, {"order": "spins opposed in none of the V–V pairs at 2.65 Å, all at 2.85 Å, all at 4.53 Å and none at 6.83 Å", "energy_meV_per_magnetic_atom": -45}, {"order": "the ground state's order (spins opposed in all of the V–V pairs at 2.65 Å, all at 2.85 Å, all at 4.53 Å and all at 6.83 Å)", "energy_meV_per_magnetic_atom": -44}, {"order": "spins opposed in all of the V–V pairs at 2.65 Å, all at 2.85 Å, all at 4.53 Å and none at 6.83 Å", "energy_meV_per_magnetic_atom": -43}, {"order": "parallel spins", "energy_meV_per_magnetic_atom": 0}]}, "ground_state": {"method": "r²SCAN", "program": "dft", "energy_above_hull_meV_per_atom": 43}, "notes_on_the_results": {"notes": ["By their coarse meshes of k-points, the list's energies can be several meV off.", "Spins are opposed in all of the V–V pairs at 2.64 Å and in all at 2.86 Å. The spins form alternating (1 −2 0) layers, 2.3 Å apart.", "This is the lowest state found from 17 collinear starts. The list's distances and energies, per V, are from rougher runs with fewer k-points, on the structure relaxed from parallel spins. With the two compared states relaxed and with the full k-points, this state lies 77 meV per V below parallel spins. The order that is lowest in the list ends 2.4 meV per V above this one. The list leaves out further states, from −37 up."]}}